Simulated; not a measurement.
{"pair": "F–Ga", "atomic_numbers": [9, 31], "series": ["Short-range repulsion between F and another atom", "Short-range repulsion between Ga and another atom"], "about": "The energy of two neutral atoms as they're pushed together, over that of the separate atoms in the same method. It sets how an ion scatters and slows in plasma etching, sputtering and implantation. Each value is that of the lowest electronic state found with the nuclei at rest. A real collision can be too fast to stay in that state, and can eject electrons, and in a solid the neighbours change the last few eV.", "method": "All-electron calculations in PySCF, spin-unrestricted, with scalar relativity (spin-free X2C), Gaussian nuclei, density fitting and no spin–orbit coupling. The basis is Dyall's uncontracted all-electron triple-zeta one, to which we added even-tempered diffuse functions, and d and f functions in its gaps. It has no counterpoise correction. Of the functionals, r²SCAN is the main one, and only ωB97M-V has a term for dispersion.", "search": "At each distance r²SCAN searched the spins and the numbers of filled σ, π, δ and φ orbitals, in the like double-zeta basis, with real orbitals and the symmetry C2v. It moved one electron at a time, tried the neighbouring distances' configurations and orbitals, and tried opposite spins on the two atoms. The other methods ranked up to twelve of its configurations within 2 eV of its lowest, in that basis. Its own lowest few and each of theirs were then run in the triple-zeta basis, where each method gives its lowest. They all start from r²SCAN's orbitals, so they can miss a state that it puts higher or lacks, as where Hartree–Fock would part the two spins further, or slide into another of the same symmetry. No solution's stability was tested, so one may be a saddle point, and too high. For each free atom, up to eight within 2 eV were run in every method. A d-block atom was also run from every high-spin filling of its s and d orbitals, and of their hybrids. Under about 100 eV, Hartree–Fock then made a like search of its own for the pair, and gives the lower of its two results. MP2 and CCSD(T) weren't run on that search's states.", "correlated_methods": "CCSD(T) is unrestricted MP2 in the triple-zeta basis, plus the difference between CCSD(T) and MP2 in the double-zeta one, without its highest empty orbitals. For the pair it's the lowest over the configurations that are lowest in r²SCAN, ωB97M-V or MP2. A run with an amplitude over 0.6 has broken down, and isn't counted, for the pair or for an atom. CCSD(T) also needs the same Hartree–Fock determinant in both bases. So under 100 eV it isn't given where a jump in the difference between their MP2 correlation energies suggests otherwise, as at about 0.2% of points. MP2 and CCSD(T) correlate the outer 30 of the 40 electrons, and are given only at distances where a gap still lies between those and the rest. In MP2 tests of four heavy pairs that freeze shallow shells, that raised the repulsion by up to 4% at 20 to 110 eV, and by up to 16% at a few eV.", "formulas": "ZBL, Kr–C and Molière aren't calculations of this pair. They're the general screened Coulomb formulas that simulators of sputtering and implantation use, with the last two on Firsov's screening length, as in SDTrimSP's manual (Mutzke et al., report IPP 2019-02).", "numerical_checks": "A sample of 89 pairs was searched again, about twice as widely. Atoms with open d shells are the hardest to search, and there is one such atom in 39 of those pairs, and two in 14. Of the sample's 1845 distances, the second search was over 0.05 eV lower at 5 (at worst by 0.08 eV, for Mg–La at 2.2 Å, or 4% of its energy of 2.11 eV), and the first at 4 (at worst by 0.12 eV, for Br–Zr at 2 Å, or 7.1% of its energy of -1.67 eV). At 24 test geometries of 12 pairs, a much finer grid, exact integrals on the same density, and dropping fewer nearly dependent functions each moved r²SCAN's repulsion by at most 0.004 eV, and at most 0.7%.", "lab_check": "This sort of pair hasn't been checked against measurements, which we have only for pairs of noble gases. Pairs of noble gases missed our check against 26 curves of 14 pairs, which were fitted to the scattering of fast beams between 1954 and 1974, and mostly come from one review (Leonas, Sov. Phys. Usp. 15, 266 (1973)). At the middles of those curves, from 0.4 to 78 eV, r²SCAN's closest approach is off by a mean 5.4% (the mark was 5%, the signed mean is +3.7% and the worst 13%), CCSD(T)'s by 5.4% and the ZBL formula's by 9.7%. In its changes between pairs, of a mean 0.61 Å, r²SCAN is off by 21% (the mark was a third), with the right sign in 219 of the 222 over 0.1 Å.", "free_atoms_in_r²SCAN": {"F": {"spin": 1, "highest_filled_level_eV": -10.77}, "Ga": {"spin": 1, "highest_filled_level_eV": -3.18}}, "energies_eV": [{"distance_Å": 0.15, "r²SCAN": 9412.9, "LDA": 9403.5, "PBE0": 9411.7, "ωB97M-V": 9414.6, "Hartree–Fock": 9414.2, "MP2": 9414.3, "CCSD(T)": 9413.5, "ZBL": 9503.4, "Kr–C": 9613.8, "Molière": 9219.3}, {"distance_Å": 0.2, "r²SCAN": 5362.5, "LDA": 5354.3, "PBE0": 5361.4, "ωB97M-V": 5363.9, "Hartree–Fock": 5362.1, "MP2": 5362.7, "CCSD(T)": 5361.8, "ZBL": 5489.7, "Kr–C": 5601.6, "Molière": 5406.1}, {"distance_Å": 0.25, "r²SCAN": 3397.4, "LDA": 3389.5, "PBE0": 3396.4, "ωB97M-V": 3399.0, "Hartree–Fock": 3397.7, "MP2": 3398.1, "CCSD(T)": 3397.2, "ZBL": 3442.5, "Kr–C": 3558.5, "Molière": 3482.6}, {"distance_Å": 0.3, "r²SCAN": 2279.3, "LDA": 2271.9, "PBE0": 2278.9, "ωB97M-V": 2280.8, "Hartree–Fock": 2283.3, "MP2": 2281.3, "CCSD(T)": 2281.0, "ZBL": 2280.8, "Kr–C": 2390.5, "Molière": 2392.0}, {"distance_Å": 0.35, "r²SCAN": 1534.3, "LDA": 1528.5, "PBE0": 1533.8, "ωB97M-V": 1535.4, "Hartree–Fock": 1536.0, "MP2": 1535.0, "CCSD(T)": 1534.7, "ZBL": 1573.7, "Kr–C": 1670.3, "Molière": 1719.8}, {"distance_Å": 0.4, "r²SCAN": 1057.6, "LDA": 1052.7, "PBE0": 1057.3, "ωB97M-V": 1058.5, "Hartree–Fock": 1059.1, "MP2": 1057.9, "CCSD(T)": 1057.8, "ZBL": 1120.8, "Kr–C": 1202.0, "Molière": 1278.5}, {"distance_Å": 0.45, "r²SCAN": 749.5, "LDA": 745.0, "PBE0": 749.3, "ωB97M-V": 750.2, "Hartree–Fock": 751.4, "MP2": 749.7, "CCSD(T)": 749.7, "ZBL": 818.9, "Kr–C": 885.3, "Molière": 974.4}, {"distance_Å": 0.5, "r²SCAN": 545.1, "LDA": 540.9, "PBE0": 545.0, "ωB97M-V": 545.7, "Hartree–Fock": 547.5, "MP2": 545.2, "CCSD(T)": 545.4, "ZBL": 611.1, "Kr–C": 664.7, "Molière": 756.7}, {"distance_Å": 0.6, "r²SCAN": 306.3, "LDA": 303.0, "PBE0": 306.3, "ωB97M-V": 307.2, "Hartree–Fock": 308.3, "MP2": 306.9, "CCSD(T)": 307.1, "ZBL": 357.9, "Kr–C": 392.4, "Molière": 475.0}, {"distance_Å": 0.7, "r²SCAN": 182.5, "LDA": 179.7, "PBE0": 182.5, "ωB97M-V": 183.3, "Hartree–Fock": 184.5, "MP2": 183.1, "CCSD(T)": 183.3, "ZBL": 220.7, "Kr–C": 243.2, "Molière": 309.2}, {"distance_Å": 0.8, "r²SCAN": 111.2, "LDA": 108.5, "PBE0": 111.4, "ωB97M-V": 112.0, "Hartree–Fock": 114.3, "MP2": 111.5, "CCSD(T)": 112.1, "ZBL": 141.4, "Kr–C": 156.5, "Molière": 206.3}, {"distance_Å": 0.9, "r²SCAN": 64.61, "LDA": 62.06, "PBE0": 64.74, "ωB97M-V": 64.99, "Hartree–Fock": 67.89, "MP2": 64.22, "CCSD(T)": 65.0, "ZBL": 93.32, "Kr–C": 103.7, "Molière": 140.1}, {"distance_Å": 1.0, "r²SCAN": 35.2, "LDA": 33.11, "PBE0": 35.37, "ωB97M-V": 35.51, "Hartree–Fock": 37.91, "MP2": 34.8, "CCSD(T)": 35.45, "ZBL": 63.06, "Kr–C": 70.39, "Molière": 96.35}, {"distance_Å": 1.1, "r²SCAN": 17.38, "LDA": 15.64, "PBE0": 17.58, "ωB97M-V": 17.64, "Hartree–Fock": 19.67, "MP2": 17.03, "CCSD(T)": 17.55, "ZBL": 43.46, "Kr–C": 48.66, "Molière": 66.97}, {"distance_Å": 1.2, "r²SCAN": 6.835, "LDA": 5.33, "PBE0": 7.038, "ωB97M-V": 7.038, "Hartree–Fock": 8.872, "MP2": 6.524, "CCSD(T)": 6.951, "ZBL": 30.46, "Kr–C": 34.15, "Molière": 46.95}, {"distance_Å": 1.3, "r²SCAN": 0.706, "LDA": -0.635, "PBE0": 0.909, "ωB97M-V": 0.864, "Hartree–Fock": 2.608, "MP2": 0.419, "CCSD(T)": 0.792, "ZBL": 21.67, "Kr–C": 24.25, "Molière": 33.14}, {"distance_Å": 1.4, "r²SCAN": -2.773, "LDA": -4.001, "PBE0": -2.574, "ωB97M-V": -2.652, "Hartree–Fock": -0.928, "MP2": -3.046, "CCSD(T)": -2.706, "ZBL": 15.63, "Kr–C": 17.38, "Molière": 23.54}, {"distance_Å": 1.5, "r²SCAN": -4.67, "LDA": -5.823, "PBE0": -4.476, "ωB97M-V": -4.58, "Hartree–Fock": -2.833, "MP2": -4.937, "CCSD(T)": -4.615, "ZBL": 11.41, "Kr–C": 12.56, "Molière": 16.8}], "closest_approach": {"about": "The turning point of a head-on collision with that energy in the centre-of-mass frame, by interpolating each method's energies.", "values": [{"energy_eV": 1, "distance_Å": {"r²SCAN": 1.294, "LDA": 1.266, "PBE0": 1.298, "ωB97M-V": 1.297, "Hartree–Fock": 1.338, "MP2": 1.288, "CCSD(T)": 1.295, "ZBL": 2.416, "Kr–C": 2.333, "Molière": 2.38}, "formulas'_errors_in_%_of_r²SCAN's_distance": {"ZBL": 86.7, "Kr–C": 80.4, "Molière": 84.0}, "of_the_methods_but_Hartree–Fock": {"spread_in_%_of_r²SCAN's_distance": 2.4, "against_ZBL": "all stop the atoms closer together"}}, {"energy_eV": 3, "distance_Å": {"r²SCAN": 1.256, "LDA": 1.233, "PBE0": 1.259, "ωB97M-V": 1.259, "Hartree–Fock": 1.292, "MP2": 1.251, "CCSD(T)": 1.257, "ZBL": 1.97, "Kr–C": 1.962, "Molière": 2.03}, "formulas'_errors_in_%_of_r²SCAN's_distance": {"ZBL": 56.9, "Kr–C": 56.3, "Molière": 61.6}, "of_the_methods_but_Hartree–Fock": {"spread_in_%_of_r²SCAN's_distance": 2.1, "against_ZBL": "all stop the atoms closer together"}}, {"energy_eV": 10, "distance_Å": {"r²SCAN": 1.164, "LDA": 1.148, "PBE0": 1.166, "ωB97M-V": 1.166, "Hartree–Fock": 1.187, "MP2": 1.161, "CCSD(T)": 1.165, "ZBL": 1.543, "Kr–C": 1.571, "Molière": 1.656}, "formulas'_errors_in_%_of_r²SCAN's_distance": {"ZBL": 32.6, "Kr–C": 35.0, "Molière": 42.3}, "of_the_methods_but_Hartree–Fock": {"spread_in_%_of_r²SCAN's_distance": 1.6, "against_ZBL": "all stop the atoms closer together"}}, {"energy_eV": 30, "distance_Å": {"r²SCAN": 1.024, "LDA": 1.014, "PBE0": 1.025, "ωB97M-V": 1.026, "Hartree–Fock": 1.037, "MP2": 1.022, "CCSD(T)": 1.025, "ZBL": 1.204, "Kr–C": 1.237, "Molière": 1.329}, "formulas'_errors_in_%_of_r²SCAN's_distance": {"ZBL": 17.6, "Kr–C": 20.8, "Molière": 29.7}, "of_the_methods_but_Hartree–Fock": {"spread_in_%_of_r²SCAN's_distance": 1.1, "against_ZBL": "all stop the atoms closer together"}}, {"energy_eV": 100, "distance_Å": {"r²SCAN": 0.82, "LDA": 0.815, "PBE0": 0.821, "ωB97M-V": 0.822, "Hartree–Fock": 0.827, "MP2": 0.821, "CCSD(T)": 0.822, "ZBL": 0.883, "Kr–C": 0.909, "Molière": 0.99}, "formulas'_errors_in_%_of_r²SCAN's_distance": {"ZBL": 7.6, "Kr–C": 10.8, "Molière": 20.7}, "of_the_methods_but_Hartree–Fock": {"spread_in_%_of_r²SCAN's_distance": 0.8, "against_ZBL": "all stop the atoms closer together"}}, {"energy_eV": 300, "distance_Å": {"r²SCAN": 0.604, "LDA": 0.602, "PBE0": 0.604, "ωB97M-V": 0.604, "Hartree–Fock": 0.605, "MP2": 0.604, "CCSD(T)": 0.604, "ZBL": 0.635, "Kr–C": 0.655, "Molière": 0.707}, "formulas'_errors_in_%_of_r²SCAN's_distance": {"ZBL": 5.2, "Kr–C": 8.5, "Molière": 17.1}, "of_the_methods_but_Hartree–Fock": {"spread_in_%_of_r²SCAN's_distance": 0.4, "against_ZBL": "all stop the atoms closer together"}}, {"energy_eV": 1000, "distance_Å": {"r²SCAN": 0.4079, "LDA": 0.4072, "PBE0": 0.4078, "ωB97M-V": 0.408, "Hartree–Fock": 0.4081, "MP2": 0.4079, "CCSD(T)": 0.4079, "ZBL": 0.4177, "Kr–C": 0.4297, "Molière": 0.4451}, "formulas'_errors_in_%_of_r²SCAN's_distance": {"ZBL": 2.4, "Kr–C": 5.3, "Molière": 9.1}, "of_the_methods_but_Hartree–Fock": {"spread_in_%_of_r²SCAN's_distance": 0.2, "against_ZBL": "all stop the atoms closer together"}}, {"energy_eV": 3000, "distance_Å": {"r²SCAN": 0.2651, "LDA": 0.2648, "PBE0": 0.2651, "ωB97M-V": 0.2652, "Hartree–Fock": 0.2652, "MP2": 0.2652, "CCSD(T)": 0.2652, "ZBL": 0.2661, "Kr–C": 0.2707, "Molière": 0.269}, "formulas'_errors_in_%_of_r²SCAN's_distance": {"ZBL": 0.4, "Kr–C": 2.1, "Molière": 1.5}, "of_the_methods_but_Hartree–Fock": {"spread_in_%_of_r²SCAN's_distance": 0.1, "against_ZBL": "all stop the atoms closer together"}}]}, "momentum_transfer_cross_section": {"about": "The classical scattering integral of 1 − cos θ over the impact area, at that energy in the centre-of-mass frame, by our own quadrature. A calculated curve counts only where it's positive, so the pair's attraction is left out. The nuclear stopping is the energy that the moving atom loses to one at rest, integrated over the impact area, and so is that area times half its loss in a head-on collision. It's for the elements' mean masses, and leaves out electronic stopping.", "values": [{"energy_eV": 100, "area_Å²": {"r²SCAN": 2.49, "LDA": 2.46, "PBE0": 2.5, "ωB97M-V": 2.5, "Hartree–Fock": 2.54, "MP2": 2.49, "CCSD(T)": 2.5, "ZBL": 2.99, "Kr–C": 3.17, "Molière": 3.74}, "formulas'_errors_in_%_of_r²SCAN's_area": {"ZBL": 19.8, "Kr–C": 27.2, "Molière": 49.8}, "nuclear_stopping": {"F on Ga": {"energy_in_the_laboratory_eV": 127, "eV_Å²": {"r²SCAN": 107.0, "ZBL": 128.0}}, "Ga on F": {"energy_in_the_laboratory_eV": 467, "eV_Å²": {"r²SCAN": 392.0, "ZBL": 470.0}}}}, {"energy_eV": 300, "area_Å²": {"r²SCAN": 1.46, "LDA": 1.45, "PBE0": 1.46, "ωB97M-V": 1.46, "Hartree–Fock": 1.47, "MP2": 1.46, "CCSD(T)": 1.46, "ZBL": 1.61, "Kr–C": 1.71, "Molière": 2.02}, "formulas'_errors_in_%_of_r²SCAN's_area": {"ZBL": 10.4, "Kr–C": 17.3, "Molière": 38.8}, "nuclear_stopping": {"F on Ga": {"energy_in_the_laboratory_eV": 382, "eV_Å²": {"r²SCAN": 187.0, "ZBL": 207.0}}, "Ga on F": {"energy_in_the_laboratory_eV": 1401, "eV_Å²": {"r²SCAN": 688.0, "ZBL": 759.0}}}}, {"energy_eV": 1000, "area_Å²": {"r²SCAN": 0.687, "LDA": 0.684, "PBE0": 0.687, "ωB97M-V": 0.688, "Hartree–Fock": 0.689, "MP2": 0.688, "CCSD(T)": 0.688, "ZBL": 0.734, "Kr–C": 0.779, "Molière": 0.874}, "formulas'_errors_in_%_of_r²SCAN's_area": {"ZBL": 6.8, "Kr–C": 13.4, "Molière": 27.1}, "nuclear_stopping": {"F on Ga": {"energy_in_the_laboratory_eV": 1272, "eV_Å²": {"r²SCAN": 294.0, "ZBL": 314.0}}, "Ga on F": {"energy_in_the_laboratory_eV": 4670, "eV_Å²": {"r²SCAN": 1080.0, "ZBL": 1150.0}}}}, {"energy_eV": 3000, "area_Å²": {"r²SCAN": 0.314, "LDA": 0.313, "PBE0": 0.314, "ωB97M-V": 0.314, "Hartree–Fock": 0.314, "MP2": 0.314, "CCSD(T)": 0.314, "ZBL": 0.319, "Kr–C": 0.334, "Molière": 0.344}, "formulas'_errors_in_%_of_r²SCAN's_area": {"ZBL": 1.5, "Kr–C": 6.4, "Molière": 9.7}, "nuclear_stopping": {"F on Ga": {"energy_in_the_laboratory_eV": 3817, "eV_Å²": {"r²SCAN": 403.0, "ZBL": 409.0}}, "Ga on F": {"energy_in_the_laboratory_eV": 14010, "eV_Å²": {"r²SCAN": 1480.0, "ZBL": 1500.0}}}}]}, "electronic_states": {"about": "In r²SCAN. The screening is the energy as a share of the bare nuclei's repulsion. The spin is the excess of electrons with one spin over those with the other, or 2S. Where S² is well over S(S + 1), the determinant mixes several spin states, and its spin needn't be the true ground state's. Other methods' spins are given where their lowest configuration's differs. A dipole is positive if the second atom's end is. The next configuration's energy is over the lowest's, and is given only where one that was run lies within 1 eV. It has to differ in its numbers of σ, π, δ or φ electrons, or of doubly filled orbitals.", "values": [{"distance_Å": 0.15, "screening": 0.351, "electrons": "18 σ, 18 π, 4 δ", "spin": 2, "S²": 2.0, "highest_filled_level_eV": -2.21, "dipole_D": -4.58, "next_configuration_eV": 0.98, "starts_tried": 14}, {"distance_Å": 0.2, "screening": 0.267, "electrons": "18 σ, 18 π, 4 δ", "spin": 2, "S²": 2.0, "highest_filled_level_eV": -2.65, "dipole_D": -4.04, "starts_tried": 15}, {"distance_Å": 0.25, "screening": 0.211, "electrons": "18 σ, 18 π, 4 δ", "spin": 2, "S²": 2.01, "highest_filled_level_eV": -2.89, "dipole_D": -3.33, "starts_tried": 16}, {"distance_Å": 0.3, "screening": 0.17, "electrons": "20 σ, 16 π, 4 δ", "spin": 0, "S²": 0.0, "highest_filled_level_eV": -4.11, "dipole_D": 0.5, "starts_tried": 6}, {"distance_Å": 0.35, "screening": 0.134, "electrons": "20 σ, 16 π, 4 δ", "spin": 0, "S²": 0.0, "highest_filled_level_eV": -4.04, "dipole_D": 1.74, "starts_tried": 7}, {"distance_Å": 0.4, "screening": 0.105, "electrons": "20 σ, 16 π, 4 δ", "spin": 0, "S²": 0.0, "highest_filled_level_eV": -3.72, "dipole_D": 2.41, "starts_tried": 8}, {"distance_Å": 0.45, "screening": 0.0839, "electrons": "20 σ, 16 π, 4 δ", "spin": 0, "S²": 0.0, "highest_filled_level_eV": -3.43, "dipole_D": 2.93, "starts_tried": 9}, {"distance_Å": 0.5, "screening": 0.0678, "electrons": "20 σ, 16 π, 4 δ", "spin": 0, "S²": 0.0, "highest_filled_level_eV": -3.2, "dipole_D": 3.33, "next_configuration_eV": 0.37, "starts_tried": 11}, {"distance_Å": 0.6, "screening": 0.0457, "electrons": "18 σ, 18 π, 4 δ", "spin": 2, "S²": 2.01, "highest_filled_level_eV": -2.82, "dipole_D": -3.28, "next_configuration_eV": 0.16, "starts_tried": 13}, {"distance_Å": 0.7, "screening": 0.0318, "electrons": "18 σ, 18 π, 4 δ", "spin": 2, "S²": 2.01, "highest_filled_level_eV": -3.04, "dipole_D": -2.97, "next_configuration_eV": 0.94, "starts_tried": 12}, {"distance_Å": 0.8, "screening": 0.0221, "electrons": "19 σ, 17 π, 4 δ", "spin": 2, "S²": 2.0, "highest_filled_level_eV": -2.68, "dipole_D": -3.44, "spin_in_other_methods": {"LDA": 0, "MP2": 0, "CCSD(T)": 0}, "next_configuration_eV": 0.34, "starts_tried": 12}, {"distance_Å": 0.9, "screening": 0.0145, "electrons": "20 σ, 16 π, 4 δ", "spin": 0, "S²": 0.0, "highest_filled_level_eV": -3.4, "dipole_D": -3.2, "starts_tried": 9}, {"distance_Å": 1.0, "screening": 0.00876, "electrons": "20 σ, 16 π, 4 δ", "spin": 0, "S²": 0.0, "highest_filled_level_eV": -4.35, "dipole_D": -2.55, "starts_tried": 7}, {"distance_Å": 1.1, "screening": 0.00476, "electrons": "20 σ, 16 π, 4 δ", "spin": 0, "S²": 0.0, "highest_filled_level_eV": -5.03, "dipole_D": -1.94, "starts_tried": 5}, {"distance_Å": 1.2, "screening": 0.00204, "electrons": "20 σ, 16 π, 4 δ", "spin": 0, "S²": 0.0, "highest_filled_level_eV": -5.51, "dipole_D": -1.37, "starts_tried": 5}, {"distance_Å": 1.3, "screening": 0.000228, "electrons": "20 σ, 16 π, 4 δ", "spin": 0, "S²": 0.0, "highest_filled_level_eV": -5.89, "dipole_D": -0.8, "starts_tried": 5}, {"distance_Å": 1.4, "screening": -0.000966, "electrons": "20 σ, 16 π, 4 δ", "spin": 0, "S²": 0.0, "highest_filled_level_eV": -6.21, "dipole_D": -0.21, "starts_tried": 5}, {"distance_Å": 1.5, "screening": -0.00174, "electrons": "20 σ, 16 π, 4 δ", "spin": 0, "S²": 0.0, "highest_filled_level_eV": -6.5, "dipole_D": 0.4, "starts_tried": 5}]}, "convergence_with_the_basis": [{"distance_Å": 0.25, "r²SCAN_eV": {"double_zeta": 3435.5, "triple_zeta": 3397.4, "quadruple_zeta": 3395.6}, "triple_over_quadruple_in_%": 0.1}, {"distance_Å": 0.6, "r²SCAN_eV": {"double_zeta": 311.3, "triple_zeta": 306.3, "quadruple_zeta": 306.0}, "triple_over_quadruple_in_%": 0.1}, {"distance_Å": 1.0, "r²SCAN_eV": {"double_zeta": 35.44, "triple_zeta": 35.2, "quadruple_zeta": 35.16}, "triple_over_quadruple_in_%": 0.1}, {"distance_Å": 1.2, "r²SCAN_eV": {"double_zeta": 6.906, "triple_zeta": 6.835, "quadruple_zeta": 6.822}, "triple_over_quadruple_in_%": 0.2}], "against_VASP": {"about": "How close VASP's PAW files can come. These are other runs than those above: r²SCAN without spin and with Fermi smearing of 0.3 eV, for the pair and its atoms, so that both codes treat spin and occupations alike. The values are free energies. VASP had its PBE-made files, a cubic box of 11 Å and the stated cutoff. Its error is against PySCF with all electrons, and includes those of its frozen cores, its overlapping spheres, its cutoff and its box, and that of PySCF's basis. The box's reached 3.5% in tests with Cs, at 3 eV. VASP's error is given as a percentage only where the all-electron repulsion is over 3 eV. A null is a run that didn't converge or finish, as VASP's may not where its spheres overlap far.", "values": [{"distance_Å": 0.7, "all_electrons_eV": 182.3, "VASP_eV": {"F and Ga at 400 eV": 136.5, "F and Ga_d at 400 eV": 227.7, "F_h_GW and Ga_sv_GW at 900 eV": 230.5}, "error_in_%": {"F and Ga at 400 eV": -25.1, "F and Ga_d at 400 eV": 24.9, "F_h_GW and Ga_sv_GW at 900 eV": 26.5}}, {"distance_Å": 0.8, "all_electrons_eV": 110.8, "VASP_eV": {"F and Ga at 400 eV": 83.46, "F and Ga_d at 400 eV": 127.4, "F_h_GW and Ga_sv_GW at 900 eV": 126.1}, "error_in_%": {"F and Ga at 400 eV": -24.6, "F and Ga_d at 400 eV": 15.0, "F_h_GW and Ga_sv_GW at 900 eV": 13.9}}, {"distance_Å": 0.9, "all_electrons_eV": 64.26, "VASP_eV": {"F and Ga at 400 eV": 48.38, "F and Ga_d at 400 eV": 68.49, "F_h_GW and Ga_sv_GW at 900 eV": 70.13}, "error_in_%": {"F and Ga at 400 eV": -24.7, "F and Ga_d at 400 eV": 6.6, "F_h_GW and Ga_sv_GW at 900 eV": 9.1}}, {"distance_Å": 1.0, "all_electrons_eV": 34.87, "VASP_eV": {"F and Ga at 400 eV": 26.41, "F and Ga_d at 400 eV": 34.56, "F_h_GW and Ga_sv_GW at 900 eV": 37.43}, "error_in_%": {"F and Ga at 400 eV": -24.3, "F and Ga_d at 400 eV": -0.9, "F_h_GW and Ga_sv_GW at 900 eV": 7.3}}, {"distance_Å": 1.1, "all_electrons_eV": 17.06, "VASP_eV": {"F and Ga at 400 eV": 13.07, "F and Ga_d at 400 eV": 15.82, "F_h_GW and Ga_sv_GW at 900 eV": 17.83}, "error_in_%": {"F and Ga at 400 eV": -23.4, "F and Ga_d at 400 eV": -7.3, "F_h_GW and Ga_sv_GW at 900 eV": 4.5}}, {"distance_Å": 1.2, "all_electrons_eV": 6.515, "VASP_eV": {"F and Ga at 400 eV": 4.996, "F and Ga_d at 400 eV": 5.71, "F_h_GW and Ga_sv_GW at 900 eV": 6.673}, "error_in_%": {"F and Ga at 400 eV": -23.3, "F and Ga_d at 400 eV": -12.4, "F_h_GW and Ga_sv_GW at 900 eV": 2.4}}, {"distance_Å": 1.3, "all_electrons_eV": 0.386, "VASP_eV": {"F and Ga at 400 eV": 0.078, "F and Ga_d at 400 eV": 0.179, "F_h_GW and Ga_sv_GW at 900 eV": 0.456}}, {"distance_Å": 1.4, "all_electrons_eV": -3.092, "VASP_eV": {"F and Ga at 400 eV": -2.928, "F and Ga_d at 400 eV": -2.977, "F_h_GW and Ga_sv_GW at 900 eV": -3.031}}, {"distance_Å": 1.5, "all_electrons_eV": -4.989, "VASP_eV": {"F and Ga at 400 eV": -4.74, "F and Ga_d at 400 eV": -4.81, "F_h_GW and Ga_sv_GW at 900 eV": -4.942}}, {"distance_Å": 1.6, "all_electrons_eV": -5.945, "VASP_eV": {"F and Ga at 400 eV": -5.77, "F and Ga_d at 400 eV": -5.809, "F_h_GW and Ga_sv_GW at 900 eV": -5.909}}, {"distance_Å": 1.8, "all_electrons_eV": -6.414, "VASP_eV": {"F and Ga at 400 eV": -6.397, "F and Ga_d at 400 eV": -6.366, "F_h_GW and Ga_sv_GW at 900 eV": -6.396}}, {"distance_Å": 2.0, "all_electrons_eV": -6.069, "VASP_eV": {"F and Ga at 400 eV": -6.09, "F and Ga_d at 400 eV": -6.056, "F_h_GW and Ga_sv_GW at 900 eV": -6.057}}]}, "run_times": ["a free atom's levels in PySCF, in r²SCAN and then Hartree–Fock, to choose its frozen core, 2 runs (1 atoms): 3 s each on 16 vCPUs (AMD EPYC).", "all-electron runs of a free atom in PySCF: a search of its configurations in r²SCAN, and then LDA, PBE0, ωB97M-V, Hartree–Fock, MP2 and CCSD(T), 2 runs (1 atoms): 5 to 21 s each on 16 vCPUs (AMD EPYC).", "all-electron runs of the pair at each distance in PySCF: a search of its configurations in r²SCAN, and then LDA, PBE0, ωB97M-V, Hartree–Fock, MP2 and CCSD(T) (2 atoms): 1,979 s on 16 vCPUs (AMD EPYC).", "a search of the pair's configurations, in all-electron Hartree–Fock in PySCF (2 atoms): 57 s on 16 vCPUs (AMD EPYC).", "all-electron r²SCAN single points without spin in PySCF, of the pair and its atoms (2 atoms): 35 s on 16 vCPUs (AMD EPYC)."]}